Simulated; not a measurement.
{"formula": "Mn2PdO6", "space_group": "C2/m", "property": "a calculation that gave no result", "of": {"calculation": "magnetocrystalline anisotropy", "settings": {"functional": "r2SCAN", "self-consistent": false}}, "method": {"name": "magnetocrystalline anisotropy, for the crystal as relaxed in r²SCAN+U+rVV10 (U = 1.7 eV on Mn)", "program": "dft"}, "notes": ["The remaining notes are on the crystal's structure and ground state.", "In our tests on oxides, the gap in r²SCAN with a U missed measured ones by 0.5 eV on average, and was about as often too wide as too narrow.", "r²SCAN+U+rVV10 can choose the wrong magnetic order, or give one to a crystal that really has none."], "structure": {"cell": {"a": 12.155, "b": 2.918, "c": 5.533, "beta": 98.15}, "sites": [["Mn", "4i", 0.331, 0, 0.6625], ["Pd", "2a", 0, 0, 0], ["O", "4i", 0.1646, 0, 0.1114], ["O", "4i", 0.1748, 0, 0.5642], ["O", "4i", 0.4887, 0, 0.7531]], "relaxed_in": "r²SCAN+U+rVV10 (U = 1.7 eV on Mn)", "starting_structure": "a calculated one from the Alexandria database"}, "ground_state": {"method": "r²SCAN+U+rVV10", "program": "dft", "energy_above_hull_meV_per_atom": 75, "magnetic_order": "antiferromagnetic"}, "notes_on_the_results": {"notes": ["The anisotropy is not settled, since the spins' response to spin–orbit coupling comes out unstable. An unstable response may be the method's fault, or the calculated collinear order may be no minimum."]}, "run_times": {"this_calculation": ["r²SCAN single point with force-theorem magnetic anisotropy, stopped by an error, 3 runs (18 atoms, 56 k-points, spin-polarised): 33 to 78 s each on 16 vCPUs (AMD EPYC), summing to 2.5 min."]}}